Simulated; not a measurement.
{"material": "amorphous Si₆₄Al₃₆ oxide", "family": "silicate glasses and oxynitrides", "design": {"base": "Si", "second": "Al", "second_percent": 36, "third": null, "third_percent": 0, "fourth": null, "fourth_percent": 0, "nitrogen": 0}, "nominal_atomic_percent": {"Al": 12.77, "O": 64.54, "Si": 22.7}, "method": "One cell of this glass, which learned potentials quenched from the melt and DFT then relaxed. One cell's values scatter about the glass's. Springs kept the hot anions from pairing. So fast a quench leaves more disorder than a real glass has, and the composition may really crystallise or unmix. VASP then calculated the cells in r²SCAN+rVV10 at one k-point, without spin. A cell counts as relaxed if no force is over 0.15 eV/Å. A learned potential proposes how the ions follow a strain or a field, and directions in which it slides are pinned. That can leave one cell's modulus a fifth too high. The moduli are Voigt's averages, an upper bound. Neighbours are counted within 1.32 times the cation's usual distance to its three nearest anions, and their means are over the cations. The mean bond length averages each kind of bond's median. The formation energy is from the elements' crystals and molecules, whose runs had their own cutoff and k-meshes, with no correction. The electrons' responses are plain r²SCAN's. The spectrum is of independent electrons on a finer mesh, with the empty bands raised by HSE06's shift. Tauc's line is fitted where α is 30,000 to 200,000 per cm, and no gap is given where it ends well below the cells' lowest transitions. The index is at 633 nm, from ε∞ in a finite field, with that spectrum's dispersion.", "check_against_measurements": {"summary": "Against measurements on dense films and bulk glasses of oxides and oxynitrides, this method's mean error, and its root-mean-square error in a change, were: density 1% low and 5% (45 cases); Young's modulus 18% low and 21% (29 cases); index 1% high and 3% (34 cases); dielectric constant κ 3% low and 37% (76 cases); Tauc gap 13% low and 23% (31 cases, and 1 with no value). Over amorphous materials of all sorts, they were 1% high and 2% for 50 bond lengths, and 1% high and 13% for 53 coordination numbers. No formation energy or thermal conductivity was compared.", "properties": {"density": {"bar": "met", "least_change_taken_as_resolved": "12%"}, "Young's modulus": {"bar": "missed, with an error in a change of 21% (23% among films), against a bar of 11% and 64% for predicting no change", "least_change_taken_as_resolved": "26%"}, "refractive index": {"bar": "missed, with an error in a change of 4.1% among films, against a bar of 3.5% and 19% for predicting no change", "least_change_taken_as_resolved": "7%"}, "dielectric constant κ": {"bar": "missed, with an error in a change of 37% (45% among films), against a bar of 15% and 90% for predicting no change", "least_change_taken_as_resolved": "57%"}, "Tauc gap": {"bar": "missed, with an error in a change of 23%, against a bar of 9% and 39% for predicting no change", "least_change_taken_as_resolved": "26%"}, "mean bond length": {"bar": "missed, with an error in a change of 2.7% among films, against a bar of 2% and 22% for predicting no change", "least_change_taken_as_resolved": "4%"}, "mean coordination number": {"bar": "missed, with an error in a change of 13% (15% among films), against a bar of 10% and 69% for predicting no change", "least_change_taken_as_resolved": "17%"}}}, "atoms_in_the_cell": {"Al": 14, "O": 67, "Si": 23}, "density_g_per_cm3": 2.267, "youngs_modulus_gpa": 78.212, "mean_coordination": 4.0, "mean_bond_length_angstrom": 1.672, "formation_energy_ev_per_atom": -3.005, "bulk_modulus_gpa": 49.907, "shear_modulus_gpa": 31.567, "failures": [], "structure_from_the_learned_potential": {"cubic_cell_side_angstrom": 11.551, "positions_angstrom": {"Al": [[2.579, 8.647, 8.816], [6.985, 4.01, 7.891], [4.541, 9.422, 1.331], [0.867, 4.387, 6.745], [6.139, 11.231, 11.001], [1.483, 2.315, 0.003], [9.492, 7.612, 5.823], [6.463, 4.543, 2.792], [8.432, 1.649, 2.941], [9.749, 4.786, 7.012], [6.469, 8.576, 10.708], [2.944, 5.116, 4.669], [0.077, 4.55, 1.957], [7.852, 6.427, 0.852]], "O": [[6.147, 9.79, 1.994], [3.655, 9.962, 8.485], [1.786, 3.143, 10.102], [8.72, 10.163, 8.659], [0.207, 7.726, 0.348], [3.769, 1.991, 8.862], [2.812, 1.325, 0.491], [9.317, 2.094, 4.352], [5.682, 7.345, 5.401], [4.893, 0.371, 7.149], [5.273, 5.254, 1.828], [1.549, 5.878, 9.813], [10.188, 4.296, 1.151], [1.871, 3.257, 7.46], [6.271, 9.775, 7.63], [6.451, 9.731, 4.583], [3.598, 4.647, 8.858], [9.381, 0.351, 10.583], [10.909, 7.309, 9.482], [8.671, 7.861, 1.331], [7.844, 5.616, 2.465], [3.075, 6.265, 3.422], [6.117, 2.598, 7.929], [8.994, 5.879, 5.819], [4.203, 8.673, 3.627], [8.665, 3.994, 7.993], [8.399, 8.429, 6.792], [10.833, 8.563, 2.695], [4.283, 9.583, 6.027], [1.718, 7.827, 7.504], [6.288, 7.05, 0.182], [2.448, 3.547, 4.147], [8.876, 7.407, 4.012], [9.588, 4.611, 3.824], [9.254, 1.293, 1.531], [3.455, 10.677, 1.818], [1.952, 1.194, 2.938], [5.886, 0.524, 9.561], [6.22, 0.881, 0.708], [4.473, 1.436, 2.628], [4.47, 4.942, 5.423], [10.868, 3.726, 5.939], [7.223, 8.041, 9.253], [1.291, 9.115, 9.92], [11.183, 7.563, 5.858], [1.601, 5.697, 5.803], [7.588, 10.074, 10.991], [10.254, 9.483, 10.739], [3.664, 7.367, 9.379], [3.894, 5.602, 11.254], [2.025, 8.126, 4.911], [6.889, 5.142, 4.527], [5.163, 9.712, 11.192], [11.439, 1.674, 0.119], [6.856, 2.771, 2.614], [0.033, 3.192, 3.413], [8.598, 9.875, 3.104], [10.759, 4.76, 10.232], [7.051, 0.439, 3.182], [4.107, 7.734, 1.263], [8.335, 5.341, 11.185], [0.362, 6.15, 2.437], [1.816, 8.376, 2.356], [1.492, 3.483, 1.554], [9.106, 2.812, 10.911], [6.408, 5.435, 7.147], [11.289, 5.311, 7.811]], "Si": [[4.756, 10.323, 7.405], [7.648, 9.066, 8.064], [9.035, 10.393, 10.222], [3.199, 5.912, 9.801], [0.434, 7.682, 1.927], [9.249, 8.456, 2.676], [9.563, 4.317, 11.221], [5.986, 1.376, 2.17], [7.028, 10.276, 3.192], [11.502, 8.487, 10.477], [2.796, 7.831, 3.513], [8.467, 5.75, 4.116], [4.796, 6.396, 0.772], [3.154, 0.669, 1.895], [1.215, 7.401, 6.083], [1.638, 2.756, 3.055], [9.852, 1.522, 0.031], [2.756, 3.227, 8.831], [5.151, 8.823, 4.944], [0.012, 5.849, 9.397], [10.321, 3.322, 4.443], [5.189, 1.373, 8.401], [5.775, 5.768, 5.742]]}}, "structure_relaxed_by_dft": {"cubic_cell_side_angstrom": 11.536, "positions_angstrom": {"Al": [[2.588, 8.634, 8.813], [6.984, 4.018, 7.895], [4.532, 9.405, 1.334], [0.868, 4.379, 6.727], [6.123, 11.207, 10.991], [1.483, 2.329, 0.006], [9.484, 7.6, 5.805], [6.457, 4.536, 2.8], [8.415, 1.654, 2.952], [9.746, 4.787, 7.007], [6.445, 8.553, 10.699], [2.943, 5.105, 4.661], [0.058, 4.547, 1.967], [7.838, 6.411, 0.841]], "O": [[6.139, 9.769, 1.986], [3.652, 9.958, 8.477], [1.802, 3.158, 10.094], [8.707, 10.142, 8.658], [0.202, 7.684, 0.343], [3.77, 1.985, 8.852], [2.812, 1.338, 0.496], [9.299, 2.079, 4.369], [5.678, 7.338, 5.398], [4.899, 0.375, 7.132], [5.264, 5.237, 1.834], [1.555, 5.883, 9.798], [10.159, 4.311, 1.146], [1.881, 3.263, 7.448], [6.267, 9.762, 7.61], [6.447, 9.72, 4.576], [3.614, 4.648, 8.843], [9.364, 0.343, 10.587], [10.888, 7.298, 9.461], [8.651, 7.847, 1.322], [7.834, 5.609, 2.455], [3.076, 6.247, 3.407], [6.122, 2.603, 7.935], [8.993, 5.868, 5.803], [4.206, 8.659, 3.614], [8.662, 4.012, 8.004], [8.391, 8.408, 6.783], [10.822, 8.57, 2.675], [4.273, 9.575, 6.015], [1.755, 7.806, 7.491], [6.267, 7.028, 0.179], [2.428, 3.542, 4.147], [8.875, 7.403, 3.999], [9.569, 4.591, 3.806], [9.24, 1.308, 1.539], [3.454, 10.664, 1.825], [1.932, 1.187, 2.929], [5.883, 0.508, 9.544], [6.192, 0.879, 0.704], [4.46, 1.442, 2.637], [4.468, 4.928, 5.415], [10.859, 3.735, 5.929], [7.208, 8.027, 9.246], [1.29, 9.09, 9.906], [11.175, 7.562, 5.866], [1.605, 5.692, 5.793], [7.569, 10.048, 10.984], [10.239, 9.463, 10.738], [3.684, 7.363, 9.378], [3.871, 5.582, 11.251], [2.026, 8.112, 4.891], [6.882, 5.148, 4.524], [5.146, 9.692, 11.175], [11.425, 1.689, 0.107], [6.85, 2.77, 2.616], [0.023, 3.189, 3.399], [8.589, 9.87, 3.091], [10.753, 4.75, 10.217], [7.036, 0.437, 3.166], [4.095, 7.72, 1.264], [8.313, 5.338, 11.143], [0.338, 6.144, 2.467], [1.818, 8.363, 2.338], [1.479, 3.49, 1.547], [9.085, 2.808, 10.89], [6.397, 5.437, 7.154], [11.288, 5.308, 7.796]], "Si": [[4.751, 10.312, 7.39], [7.638, 9.046, 8.051], [9.019, 10.372, 10.223], [3.204, 5.905, 9.792], [0.431, 7.666, 1.926], [9.238, 8.452, 2.66], [9.545, 4.316, 11.195], [5.971, 1.38, 2.167], [7.019, 10.265, 3.184], [11.484, 8.465, 10.468], [2.8, 7.815, 3.494], [8.462, 5.745, 4.099], [4.782, 6.376, 0.78], [3.145, 0.671, 1.899], [1.225, 7.39, 6.073], [1.627, 2.752, 3.046], [9.836, 1.526, 0.039], [2.765, 3.227, 8.817], [5.146, 8.81, 4.935], [0.016, 5.839, 9.379], [10.302, 3.31, 4.441], [5.191, 1.372, 8.389], [5.769, 5.762, 5.739]]}}, "run_times": ["melt and quench on the learned potential PET-MAD-S 1.6 (with VASP's single points, to correct its pressure), 4 runs (96 to 104 atoms): 6,552 to 7,646 s each on 4 vCPUs (AMD EPYC).", "r²SCAN+rVV10 relaxation in VASP, 6 runs (96 to 104 atoms): 175 to 389 s each on 16 vCPUs (AMD EPYC, Intel Xeon).", "r²SCAN response to a field in VASP, 4 runs (96 to 104 atoms): 804 to 1,397 s each on 16 vCPUs (AMD EPYC, Intel Xeon).", "r²SCAN response to a field in VASP (again, by damped steps, as the Born charges had missed their sum rule), 3 runs (96 to 104 atoms): 1,145 to 2,626 s each on 16 vCPUs (AMD EPYC).", "r²SCAN+rVV10 force constants in VASP, 4 runs (96 to 104 atoms): 423 to 732 s each on 16 vCPUs (AMD EPYC, Intel Xeon).", "r²SCAN+rVV10 elastic constants in VASP, 6 runs (96 to 104 atoms): 600 to 1,135 s each on 16 vCPUs (AMD EPYC, Intel Xeon).", "HSE06 levels in VASP, 4 runs (96 to 104 atoms): 95 to 136 s each on 16 vCPUs (AMD EPYC).", "r²SCAN optical spectrum in VASP, 4 runs (96 to 104 atoms): 308 to 836 s each on 16 vCPUs (AMD EPYC).", "melt and quench on the learned potential PET-MAD-S 1.6, 2 runs (99 atoms): 3,842 to 4,016 s each on 4 vCPUs (AMD EPYC, Intel Xeon)."]}